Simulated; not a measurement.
{"formula": "Mg6ZnGa2", "space_group": "C2/m", "property": "electric field gradients and quadrupole couplings", "method": {"name": "r²SCAN", "program": "dft", "known_error": "In our tests on 74 crystals, 83 quadrupole couplings of various elements lay typically 10% from the measured ones, and within 25% four times in five, though small ones can be far off."}, "notes": ["The gradients are for atoms at rest. Vzz is the tensor's principal value of largest size. A coupling is the size of eQVzz/h, for the isotope's tabulated quadrupole moment Q (Stone, IAEA, INDC(NDS)-0833, 2021). A site's number counts its element's sites in the structure's order."], "caution": "Some of these results are doubtful; see the notes after them.", "structure": {"cell": {"a": 9.245, "b": 4.395, "c": 8.947, "beta": 104.55}, "sites": [["Mg", "4i", 0.0016, 0, 0.6838], ["Mg", "4i", 0.3326, 0, 0.4443], ["Mg", "4i", 0.3371, 0, 0.0973], ["Zn", "2a", 0, 0, 0], ["Ga", "4i", 0.3289, 0, 0.7695]], "relaxed_in": "r²SCAN", "starting_structure": "a calculated one from the Alexandria database"}, "values": {"sites": {"Mg1": {"Vzz_1e21_V_per_m2": 0.23, "asymmetry": 0.28, "isotope": "25Mg", "quadrupole_coupling_size_MHz": 1.1, "highest_NQR_line_MHz": 0.324}, "Mg2": {"Vzz_1e21_V_per_m2": -0.12, "asymmetry": 0.94, "isotope": "25Mg", "quadrupole_coupling_size_MHz": 0.556, "highest_NQR_line_MHz": 0.148}, "Mg3": {"Vzz_1e21_V_per_m2": 0.36, "asymmetry": 0.21, "isotope": "25Mg", "quadrupole_coupling_size_MHz": 1.71, "highest_NQR_line_MHz": 0.508}, "Zn": {"Vzz_1e21_V_per_m2": -2.07, "asymmetry": 0.55, "isotope": "67Zn", "quadrupole_coupling_size_MHz": 6.11, "highest_NQR_line_MHz": 1.74}, "Ga": {"Vzz_1e21_V_per_m2": -0.66, "asymmetry": 0.49, "Vzz_axis": "along b", "isotope": "69Ga", "quadrupole_coupling_size_MHz": 2.74, "highest_NQR_line_MHz": 1.42}}}, "ground_state": {"method": "r²SCAN", "program": "dft", "energy_above_hull_meV_per_atom": 84, "magnetic_order": "none"}, "notes_on_the_results": {"notes": ["At Ga, a coarser mesh of k-points changes the gradient by 7%.", "By Löwdin's projections, Ga's p orbital along the axis of Vzz holds 1.21 electrons, and the two across it 1.20 each on average. These counts move charge from anions to cations, so they compare only between sites with like neighbours, and to about 0.03 electron. In our tests an imbalance of under 0.2 electron followed the gradient poorly.", "At Mg1, Mg2, Mg3 and Zn, a coarser mesh of k-points may change the gradient by up to a quarter, or by 0.04 × 10²¹ V/m² where it is small.", "Where the asymmetry is near 1, Vzz's sign and axis say little."]}, "run_times": {"this_property": ["r²SCAN single point with electric field gradients, 2 runs (9 atoms): 19 s (1,152 k-points) and 31 s (2,400 k-points) on 16 vCPUs (AMD EPYC).", "r²SCAN single point (9 atoms, 576 k-points): 11 s on 16 vCPUs (AMD EPYC).", "Together these used 16 vCPU-minutes."]}}